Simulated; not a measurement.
{"formula": "AsOF", "space_group": "Cc", "property": "lattice thermal conductivity", "of": {"temperature_K": 600}, "method": {"name": "the phonons' Boltzmann equation by relaxation times, with three-phonon and isotope scattering, and wave-like tunnelling between branches, on forces from r²SCAN+rVV10", "program": "The DFT code and phono3py 4.13, with our own scripts for the force constants", "known_error": "In our tests near 300 K, some in PBEsol, crystals that were too anharmonic for this method or had imaginary modes came out at 0.3 to 4 times the measured value."}, "notes": ["The crystal is taken as perfectly ordered, and any mixing of its elements on one kind of site, as in a solid solution, would usually lower the conductivity, and greatly if their masses differ widely.", "Wavevectors q are in the reciprocal axes of the conventional cell.", "The remaining notes are on the crystal's structure and ground state.", "The gap in r²SCAN+rVV10 is typically 20 to 30% too narrow, by our tests."], "caution": "Some of these results are doubtful; see the notes after them.", "values": {"conductivity_W_per_m_K": null}, "structure": {"cell": {"a": 4.548, "b": 9.196, "c": 4.556, "beta": 94}, "sites": [["As", "4a", 0, 0.1186, 0], ["O", "4a", 0.0351, 0.0651, 0.374], ["F", "4a", 0.1078, 0.3839, 0.4615]], "relaxed_in": "r²SCAN+rVV10", "starting_structure": "a calculated one from the Alexandria database"}, "ground_state": {"method": "r²SCAN+rVV10", "program": "dft", "energy_above_hull_meV_per_atom": 0, "magnetic_order": "none"}, "notes_on_the_results": {"notes": ["The conductivity isn't settled, since the fitted force constants give imaginary phonons, among them one of 6i cm⁻¹ at q = (2/13, 0, −1/13) (in the Brillouin zone of Cc), moving the atoms mostly along b, with 65% of its kinetic energy on As, 20% on F and 15% on O, which may be the fit's error or a real instability.", "With the imaginary modes simply left out, phono3py gives 1.5 W/(m K) at 600 K, as a mean over directions, with principal values from 0.55 to 2.9. That is by relaxation times and tunnelling, and without four-phonon scattering. It may be far off, and counts as no value. In our test in DFT, five real crystals with modes of up to 110i cm⁻¹ came out at 0.3 to 1.9 times their measured conductivities.", "A separate calculation of its harmonic spectrum, by frozen waves, found no imaginary mode at its own wavevectors.", "The remaining notes are on the crystal's structure and ground state.", "Learned potentials relaxed some other structures of this formula and put them higher, and DFT didn't calculate them, so one may still be lower."]}, "run_times": {"this_property": ["Drawing of randomly displaced supercells: 2 s on 4 vCPUs (AMD EPYC).", "r²SCAN+rVV10 single point, 246 runs: from 6 s (18 atoms, 2×2×2 k-mesh) to 20 s (30 atoms, 9 k-points) on 4 vCPUs (AMD EPYC), summing to 43 min.", "r²SCAN+rVV10 single point, 2 runs (30 atoms, 16 k-points): 8 s each on 16 vCPUs (AMD EPYC).", "r²SCAN DFPT permittivity and Born charges with their ground state (6 atoms, 90 k-points, further k-points of its own for the field's response): 24 s on 4 vCPUs (AMD EPYC).", "phono3py, harmonic phonons, after a fit of force constants to given forces (6 atoms, 2,366 q-points): 72 s on 16 vCPUs (Intel Xeon).", "phono3py, phonon Boltzmann transport by relaxation times with three-phonon scattering, after a fit of force constants to given forces (6 atoms, 2,366 q-points): 6.7 min on 16 vCPUs (Intel Xeon).", "Together these used 5.1 vCPU-hours."]}}